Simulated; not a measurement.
{"formula": "ZnSc5Se4", "space_group": "I4/m", "property": "orbital make-up of the electronic states", "method": {"name": "r²SCAN, with Löwdin's projections of the states", "program": "our DFT code", "known_error": "In our tests on 61 crystals, our DFT code and VASP agreed within 0.05 eV on a centre and 1 point on a share nine times in ten, but another choice of orbitals often changes a share by 10 to 60% of itself, and typically moves a centre by 0.1 eV, or by 0.3 for an early metal's d and 0.7 for a metal's p."}, "notes": ["Our DFT code projects the states on free atoms' orbitals, made orthogonal by Löwdin's method, and our own script averages over energy, so counts and shares are approximate.", "A shell's centre is the mean energy of the middle 80% of its filled states, over all its element's atoms, and its marks are the means around their 10% and 90% points. Its count includes its share of the bonds, so a formally empty shell has one too.", "In our tests against measurement (in arXiv:1505.05245 and arXiv:2007.11150), r²SCAN put the d states of Zn and Cd 1.6 to 3.2 eV too high.", "Energies are from the Fermi level, and states are counted down to −17 eV. A shell may have gaps between its marks, so its centre is a mean and needn't be a level. Weight in a distant band can pull a mark far out, and the centre too.", "Densities of states are of both spins, and are converged to about 5%, except beside narrow peaks and in dips. Those at the Fermi level are averaged over about 0.1 eV, so beside a steep edge they take in its tail.", "The rest of the states lies in shells that aren't named, such as most elements' outer s, or in no orbital, as between the atoms. Most metals' empty p shells aren't projected on, so their neighbours' counts and shares take in part of that weight.", "The d shell of Sc is wide enough to take in part of the neighbours' states, so its weight in the filled states and at the Fermi level can be too high.", "These states are calculated without spin–orbit coupling, which would split Se 4p."], "values": {"filled_shells": {"Zn 3d": {"electrons_per_atom": 9.9, "centre_eV": -7.23, "lower_mark_eV": -7.3, "upper_mark_eV": -7.2}, "Sc 3d": {"electrons_per_atom": 2.0, "centre_eV": -2.61, "lower_mark_eV": -7.7, "upper_mark_eV": -0.4}, "Se 4p": {"electrons_per_atom": 4.8, "centre_eV": -4.9, "lower_mark_eV": -6.3, "upper_mark_eV": -3.8}}, "states_at_the_fermi_level_per_eV_per_atom": 0.33, "mean_states_per_eV_per_atom_in_ranges_from_the_fermi_level": {"−1.5 to 0 eV": 0.47, "−0.3 to 0 eV": 0.32, "0 to 0.3 eV": 0.36, "0 to 1.5 eV": 0.79}, "shares_at_the_fermi_level_percent": {"Sc 3d": 78, "Se 4p": 7, "the rest": 15}, "states_at_the_fermi_level_per_eV_per_atom_of_its_element": {"Zn 3d": 0.012, "Sc 3d": 0.51, "Se 4p": 0.055}}, "structure": {"cell": {"a": 8.644, "c": 5.466}, "sites": [["Zn", "2a", 0, 0, 0], ["Sc", "2b", 0, 0, 0.5], ["Sc", "8h", 0.0967, 0.2912, 0], ["Se", "8h", 0.1975, 0.5969, 0]], "relaxed_in": "r²SCAN", "starting_structure": "a calculated one from the Alexandria database"}, "ground_state": {"method": "r²SCAN", "program": "our DFT code", "energy_above_hull_meV_per_atom": 23, "magnetic_order": "none"}, "notes_on_the_results": {"notes": ["Within 1.5 eV of the Fermi level the density of states, per eV and atom and averaged over about 0.1 eV, is highest (1.51) at the upper end of that range. Unaveraged, it is under 0.002, as in a gap or a very light band, from about −3.38 to −1.18 eV."]}, "run_times": {"this_property": ["Our DFT code, r²SCAN single point with density of states (10 atoms, 8×8×8 k-mesh, 14×14×14 k-mesh for the density of states): 36 s on 16 vCPUs (AMD EPYC)."]}}